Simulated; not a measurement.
{"formula": "Ni3V(PO4)4", "space_group": "Pm", "property": "orbital make-up of the electronic states", "method": {"name": "r²SCAN+U (U = 2.4 eV on Ni and 1 eV on V), with Löwdin's projections of the states", "program": "our DFT code", "known_error": "In our tests on eleven compounds of Cr to Ni, VASP's U, which acts on other orbitals than our DFT code's, gave the d states 1 to 9 points more of the valence edge, in one made the lowest empty state another band's, and moved the d states' centre up by up to 0.4 eV and the anion's p down by up to 0.6 in the five where those were compared, while another choice of orbitals often changes a share by 10 to 60% of itself."}, "notes": ["Our DFT code projects the states on free atoms' orbitals, made orthogonal by Löwdin's method, and our own script averages over energy, so counts and shares are approximate.", "A shell's centre is the mean energy of the middle 80% of its filled states, over all its element's atoms, and its marks are the means around their 10% and 90% points. Its count includes its share of the bonds, so a formally empty shell has one too.", "What a shell has below the lowest energy that is counted, as in the 2s bands of N, O and F, is left out, so its count can be short.", "Energies are from the Fermi level, and states are counted down to −12 eV. A shell may have gaps between its marks, so its centre is a mean and needn't be a level. Weight in a distant band can pull a mark far out, and the centre too.", "The U lowers the filled states of the shell that it acts on and raises the empty ones, so these figures depend on its size.", "Densities of states are of both spins, and are converged to about 5%, except beside narrow peaks and in dips. Those at the Fermi level are averaged over about 0.1 eV, so beside a steep edge they take in its tail.", "The rest of the states lies in shells that aren't named, such as most elements' outer s, or in no orbital, as between the atoms. Most metals' empty p shells aren't projected on, so their neighbours' counts and shares take in part of that weight.", "The remaining notes are on the crystal's structure and ground state.", "r²SCAN+U can choose the wrong magnetic order, or give one to a crystal that really has none."], "caution": "The crystal's structure or ground state is in some doubt; see the notes after the results.", "values": {"filled_shells": {"Ni 3d": {"electrons_per_atom": 8.1, "centre_eV": -3.0, "lower_mark_eV": -5.6, "upper_mark_eV": -1.1}, "V 3d": {"electrons_per_atom": 2.9, "centre_eV": -5.01, "lower_mark_eV": -8.5, "upper_mark_eV": -1.8}, "P 3p": {"electrons_per_atom": 1.0, "centre_eV": -5.83, "lower_mark_eV": -7.7, "upper_mark_eV": -2.5}, "O 2p": {"electrons_per_atom": 5.0, "centre_eV": -3.85, "lower_mark_eV": -7.4, "upper_mark_eV": -1.1}}, "states_at_the_fermi_level_per_eV_per_atom": 0.068, "mean_states_per_eV_per_atom_in_ranges_from_the_fermi_level": {"−1.5 to 0 eV": 0.47, "−0.3 to 0 eV": 0.17, "0 to 0.3 eV": 0.13, "0 to 1.5 eV": 0.19}, "shares_at_the_fermi_level_percent": {"O 2p": 75, "Ni 3d": 19, "V 3d": 2, "P 3p": 1, "the rest": 3}, "states_at_the_fermi_level_per_eV_per_atom_of_its_element": {"Ni 3d": 0.11, "V 3d": 0.03, "P 3p": 0.003, "O 2p": 0.077}}, "structure": {"cell": {"a": 4.746, "b": 5.693, "c": 9.744, "beta": 91.34}, "sites": [["Ni", "1a", 0, 0, 0], ["Ni", "1a", 0.399, 0, 0.4977], ["Ni", "1b", 0.5034, 0.5, 0.0396], ["V", "1b", 0.9055, 0.5, 0.5465], ["P", "1a", 0.5655, 0, 0.1773], ["P", "1a", 0.8758, 0, 0.6845], ["P", "1b", 0.0462, 0.5, 0.8678], ["P", "1b", 0.319, 0.5, 0.3633], ["O", "1a", 0.1876, 0, 0.6663], ["O", "1a", 0.2452, 0, 0.1585], ["O", "1a", 0.6182, 0, 0.3321], ["O", "1a", 0.7747, 0, 0.8283], ["O", "1b", 0.0997, 0.5, 0.7038], ["O", "1b", 0.2805, 0.5, 0.2134], ["O", "1b", 0.632, 0.5, 0.4106], ["O", "1b", 0.7338, 0.5, 0.8743], ["O", "2c", 0.1637, 0.2977, 0.442], ["O", "2c", 0.2051, 0.2894, 0.9314], ["O", "2c", 0.7132, 0.2102, 0.1061], ["O", "2c", 0.7327, 0.2139, 0.6007]], "relaxed_in": "r²SCAN+U (U = 2.4 eV on Ni and 1 eV on V)", "starting_structure": "a calculated one from the Alexandria database"}, "ground_state": {"method": "r²SCAN+U", "program": "our DFT code", "energy_above_hull_meV_per_atom": 107, "magnetic_order": "ferromagnetic", "kind_of_order_is_decided_in_this_method": false}, "notes_on_the_results": {"notes": ["Within 1.5 eV of the Fermi level the density of states, per eV and atom and averaged over about 0.1 eV, is highest (0.79) at the lower end of that range. Within 1.5 eV of the Fermi level it is lowest (0.000) at the upper end of that range.", "The remaining notes are on the crystal's structure and ground state.", "The magnetic order is undecided, since the lowest states are too close to rank with confidence.", "The electrons with a U may settle in several states, and this is the lowest that a search found in this cell.", "The crystal comes out as a metal with its U, which suits insulators: a U favours moments, and an order of charges or orbitals that would open a gap can be missed."]}, "run_times": {"this_property": ["Our DFT code, r²SCAN+U single point with density of states (24 atoms, 192 k-points, 1,176-point k-mesh for the density of states, spin-polarised): 6.8 min on 16 vCPUs (AMD EPYC)."]}}